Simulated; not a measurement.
{"formula": "Sm3Ga5O12", "space_group": "Ia-3d", "property": "Bader charges", "method": {"name": "r²SCAN, with Bader's analysis of the density", "program": "our DFT code", "known_error": "In our tests on ten compounds of lanthanides with 4f in the core, our DFT code's charge on the lanthanide was 0.03 to 0.08 e higher than VASP's, and no other element's differed by more."}, "notes": ["Sites are numbered by element in the order of the structure's list, and are given only where an element's atoms differ by 0.05 e or more.", "A Bader charge is not an oxidation state: in a salt it's usually smaller, and in an alloy it also counts how the atoms share the space.", "Our own script averages the atoms' charges, and gives any maximum of the density on a bond between two like atoms of a non-metal or metalloid to those atoms.", "The remaining notes are on the crystal's structure and ground state.", "Sm is calculated as trivalent, with its 4f electrons held in the core, so their moment and levels are left out. Its PAW file is pslibrary's, regenerated with an added f projector that was set by agreement with VASP.", "Sm's empty 4f level may really lie below the conduction band, and narrow the gap.", "The gap in r²SCAN is usually too narrow, unless a real 4f level lies inside it."], "values": {"mean_charges_e": {"Sm": 2.23, "Ga": 1.95, "O": -1.37}, "charges_of_unlike_sites_e": {"Ga1": 2.03, "Ga2": 1.89}, "mean_basin_volumes_Å3": {"Sm": 14.5, "Ga": 8.1, "O": 13.0}}, "structure": {"cell": {"a": 12.428}, "sites": [["Sm", "24c", 0.125, 0, 0.25], ["Ga", "16a", 0, 0, 0], ["Ga", "24d", 0.375, 0, 0.25], ["O", "96h", 0.0293, 0.0533, 0.6489]], "relaxed_in": "r²SCAN", "starting_structure": "a calculated one from the Materials Project"}, "ground_state": {"method": "r²SCAN", "program": "our DFT code", "energy_above_hull_meV_per_atom": 0, "magnetic_order_without_4f_moments": "none"}, "run_times": {"this_property": ["Our DFT code, r²SCAN single point with Bader charges (80 atoms, 4×4×4 k-mesh): 69 s on 16 vCPUs (Intel Xeon)."]}}